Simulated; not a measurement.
{"formula": "BiPO4", "space_group": "Pmn2_1", "property": "refractive index and optical absorption", "method": {"name": "r²SCAN with spin–orbit coupling, by independent particles, with the shift that would give HSE06's gap without the coupling, and without excitons, local fields or phonons", "program": "dft", "known_error": "In our tests it missed 15 measured gaps of compounds of Tl, Pb or Bi by 0.4 eV on average, mostly too low, and eight refractive indices were 4% too high."}, "notes": ["Each transition is smeared by 0.1 eV, which limits how well an onset is placed.", "The remaining notes are on the crystal's structure and ground state.", "With spin–orbit coupling a gap in r²SCAN is usually too narrow, so it needn't be nearer the real one than the gap without."], "caution": "The crystal's structure or ground state is in some doubt; see the notes after the results.", "values": {"refractive_index_at_long_wavelengths": 2.02, "electronic_permittivity": 4.08, "refractive_index_at_589_nm": 2.09, "refractive_index_at_589_nm_by_polarisation": {"along a": 2.09, "along b": 2.08, "along c": 2.09}, "birefringence_at_long_wavelengths": 0.008, "birefringence_at_589_nm": 0.016, "abbe_number": 20, "onset_of_direct_absorption_at_1_per_μm_eV": 3.82, "onset_above_band_gap_eV": 0.11, "onset_of_direct_absorption_at_10_per_μm_eV": 4.06, "direct_absorption_at_589_nm_per_μm": 0, "efficiency_of_an_ideal_solar_cell_0.5_μm_thick_by_direct_absorption_percent": 0.2}, "structure": {"cell": {"a": 6.983, "b": 4.845, "c": 4.781}, "sites": [["Bi", "2a", 0, 0.1279, 0], ["P", "2a", 0, 0.6797, 0.4664], ["O", "2a", 0, 0.3699, 0.4136], ["O", "2a", 0, 0.7101, 0.7863], ["O", "4b", 0.1726, 0.8317, 0.3285]], "relaxed_in": "r²SCAN", "starting_structure": "a calculated one from the Alexandria database"}, "ground_state": {"method": "r²SCAN", "program": "dft", "energy_above_hull_meV_per_atom": 29, "magnetic_order": "none"}, "notes_on_the_results": {"notes": ["Every transition is moved up by 0.76 eV, which without the coupling would make the least direct gap 4.84 eV, as in HSE06. The coupling narrows r²SCAN's least direct gap by 1.02 eV, to 3.07 eV, which the shift makes 3.82 eV. It narrows r²SCAN's band gap by 1.04 eV, and the same change turns the 4.76 eV in HSE06 into 3.71 eV.", "The polarisations' onsets lie close together: their spread, from where one reaches 1 per μm to where all do, is 0.02 eV.", "Up to 11 eV, the mean ε₂, smoothed by 0.1 eV, has peaks of 3.7 at 5.0 eV, 4.8 at 7.0 eV and 3.3 at 8.8 eV.", "Without the coupling, by the same functional and shift, absorption would reach 1 per μm at 4.90 eV, which is 0.14 eV above its band gap of 4.76 eV; the spread between polarisations would be 0.25 eV; the index at 589 nm would be 2.01; the Abbe number would be 30.3; a film's efficiency would be 0.0%.", "The remaining notes are on the crystal's structure and ground state.", "The crystal lies 29 meV per atom above another structure of this formula, one from the Materials Project in space group P2_1/c.", "Without spin–orbit coupling, a wide gap in r²SCAN of an oxide of Bi is typically within about 10% of the measured edge of absorption."]}, "run_times": {"this_property": ["r²SCAN single point (12 atoms, 72 k-points): 8 s on 4 vCPUs (Intel Xeon).", "HSE06 single point with band energies (12 atoms, 32 k-points, bands at 4 k-points): 13 s on 16 vCPUs (AMD EPYC).", "r²SCAN+SOC single point with band energies (12 atoms, 72 k-points, with a search for the band edges over many further k-points): 9 s on 16 vCPUs (AMD EPYC).", "r²SCAN+SOC single point with independent-particle optics (12 atoms, 96 k-points, 6,144-point k-mesh for the optics, 160 bands): 12 min on 16 vCPUs (Intel Xeon).", "r²SCAN single point with independent-particle optics (12 atoms, 96 k-points, 6,144-point k-mesh for the optics, 80 bands): 90 s on 16 vCPUs (AMD EPYC).", "r²SCAN single point with independent-particle optics (12 atoms, 96 k-points, 48-point k-mesh for the optics, 80 bands, k·p interpolation between the k-points): 66 s on 4 vCPUs (Intel Xeon).", "Together these used 3.8 vCPU-hours."]}}